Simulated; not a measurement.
{"material": "amorphous Sb₃₂Te₅₀Se₁₈", "nominal_atomic_percent": {"Sb": 32.0, "Se": 18.0, "Te": 50.0}, "how_its_cells_were_made": "A learned potential (a NEP) cooled 6 melts of about 100 atoms (starting temperature 1200 K) at 0.7 to 2.1 K/ps, under 0.3 GPa, and another, PET-MAD, annealed them. VASP, in r²SCAN+rVV10 without spin, then relaxed each glass's atoms and volume at 0 K. The melts were cooled under a load, which was chosen to bring six trial glasses near their measured densities. So fast a quench leaves more disorder than a real glass has, and the composition may really crystallise or unmix.", "remarks": ["Some of these results are doubtful; see the notes after them."], "cell": "Number 3 of 5. One cell's values scatter about the glass's.", "atoms_in_the_cell": {"Sb": 32, "Se": 18, "Te": 50}, "structure": {"method": "A learned potential's quench, last relaxed in r²SCAN+rVV10 by our DFT code.", "cubic_cell_side_angstrom": 15.051, "positions_angstrom": {"Sb": [[4.75, 1.94, 5.22], [14.01, 7.09, 12.57], [2.22, 11.84, 6.04], [14.35, 8.34, 4.38], [0.63, 12.27, 0.09], [6.88, 7.11, 9.88], [8.34, 8.57, 6.43], [13.02, 4.84, 7.92], [1.48, 4.67, 10.74], [1.88, 5.61, 2.07], [7.26, 5.36, 3.78], [10.39, 10.94, 13.08], [7.89, 14.21, 5.67], [10.3, 10.68, 4.0], [5.77, 2.49, 10.85], [1.9, 0.71, 12.8], [8.27, 14.67, 12.09], [1.49, 9.77, 11.64], [10.33, 6.98, 11.64], [3.37, 8.73, 4.2], [3.85, 13.81, 3.23], [0.05, 1.43, 8.9], [8.35, 8.36, 0.37], [7.06, 1.18, 2.25], [13.51, 3.62, 2.17], [11.41, 2.71, 5.23], [3.77, 12.72, 10.47], [3.84, 5.2, 7.53], [12.56, 14.95, 1.26], [11.92, 14.13, 11.0], [10.01, 3.09, 9.72], [9.77, 3.45, 0.42]], "Se": [[1.13, 10.16, 3.81], [8.95, 11.13, 6.2], [0.49, 7.05, 10.41], [4.38, 11.32, 4.54], [3.94, 5.42, 10.2], [9.39, 0.96, 1.1], [6.86, 13.75, 2.98], [13.19, 1.18, 3.51], [13.49, 4.28, 5.33], [12.3, 8.68, 11.37], [0.29, 8.98, 13.8], [10.5, 1.07, 12.07], [3.04, 8.65, 1.6], [7.24, 0.55, 9.81], [12.63, 2.21, 8.23], [9.09, 8.24, 9.09], [4.36, 2.64, 7.73], [0.83, 3.95, 8.3]], "Te": [[12.02, 4.61, 11.08], [7.88, 2.0, 4.93], [5.59, 9.76, 8.07], [14.45, 8.32, 7.22], [6.58, 8.08, 3.66], [10.81, 4.54, 2.89], [12.22, 9.93, 7.66], [1.36, 2.78, 2.65], [0.28, 15.03, 0.48], [9.74, 0.03, 7.89], [1.36, 6.37, 4.88], [9.06, 12.52, 0.01], [12.73, 2.55, 14.76], [6.22, 12.39, 8.69], [4.54, 4.68, 4.4], [7.93, 4.63, 11.21], [4.12, 6.9, 13.27], [13.08, 11.93, 2.02], [10.21, 13.86, 4.09], [3.28, 0.45, 10.29], [3.99, 14.06, 7.07], [10.17, 4.73, 7.26], [3.84, 1.65, 1.92], [5.1, 7.28, 0.81], [13.6, 11.43, 9.64], [8.04, 9.06, 12.71], [3.49, 12.33, 0.81], [11.15, 6.42, 14.42], [14.33, 6.4, 1.29], [12.99, 11.3, 4.79], [6.56, 5.88, 7.38], [2.84, 9.59, 7.95], [1.93, 0.79, 5.93], [1.29, 4.83, 14.19], [4.83, 14.61, 14.45], [1.01, 13.99, 4.05], [12.52, 13.04, 13.54], [6.68, 1.82, 13.46], [11.17, 8.92, 0.57], [7.37, 10.78, 1.37], [4.17, 9.61, 12.68], [14.52, 1.73, 11.66], [11.88, 14.09, 6.36], [14.93, 13.28, 8.12], [3.32, 3.07, 13.58], [1.26, 12.56, 12.28], [7.05, 4.45, 1.13], [9.65, 12.38, 10.59], [5.72, 12.71, 12.56], [10.7, 7.91, 5.05]]}}, "density": {"method": "The volume that VASP's r²SCAN+rVV10 gave after the learned potential's quench.", "known_error": "It was about 4% under the measured density in 32 chalcogenide glasses and films.", "g_per_cm3": 5.7}, "thermal_conductivity": {"method": "Calculated by the harmonic theory of Allen and Feldman, in r²SCAN+rVV10 without spin, by our plane-wave PAW DFT code. That relaxed the cell's atoms again at its volume, to 0.003 eV/Å, and found its force constants by perturbation theory, at 300 eV and Γ. They were interpolated to 4×4×4 wavevectors. The long-ranged forces of the Born charges are left out in this cell, where the filled and empty levels at that k-point, which may be a defect's, lie within 0.5 eV, and the levels there are smeared by 0.05 eV. A mode's diffusivity sums its couplings to the others by the heat flux, and we gave that sum's delta function a Gaussian's standard deviation of 0.28 meV, which is four spacings of the lower half of the modes. The modes have Bose–Einstein statistics, and the structure is frozen at every temperature. Anharmonicity, the long free paths of sound waves, any electrons' heat and a film's interfaces are left out.", "known_error": "It usually reads low, and it failed its check on changes. For about 35 chalcogenide glasses and films at room temperature, it gave a median of about 0.75 of the measured value, and 0.6 to 1.15 for eight in ten. Most bulk selenides read about 0.7, as did Ge₂Sb₂Te₅, the best-measured film, while one laboratory's films and two Te-rich glasses mostly read high. It followed the changes among bulk Ge–Ga–Se glasses, but among like tellurides it did worse than assuming none. Other temperatures are unchecked, and many such glasses soften or crystallise below 600 K.", "cautions": ["Some of these results are doubtful; see the notes after them."], "at_300_k_w_per_m_k": 0.156, "along_x_y_and_z_at_300_k_w_per_m_k": [0.156, 0.161, 0.151], "by_temperature_w_per_m_k": {"100 K": 0.146, "150 K": 0.152, "200 K": 0.154, "250 K": 0.155, "300 K": 0.156, "400 K": 0.157, "500 K": 0.157, "600 K": 0.157}, "notes_on_the_results": {"cautions": ["In this cell, some interpolated modes away from Γ are imaginary, and are left out."]}}, "notes_on_the_results": {"remarks": ["1 of the 6 melts showed Bragg peaks at first, and ended amorphous only when cooled again, faster.", "1 of the 6 melts ended with crystallites or stacked layers, and is left out."]}, "run_times": ["r²SCAN+rVV10 relaxation, perturbation theory and Allen–Feldman sums in our DFT code (100 atoms): 3,176 s on 16 vCPUs (AMD EPYC)."]}